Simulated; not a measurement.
{"formula": "Mg7PtGe2", "space_group": "P3m1", "property": "relaxed structure and formation energy", "method": {"name": "r²SCAN", "program": "dft", "known_error": "On alloys and other crystals with few anions or none in our tests, it missed measured formation enthalpies by 0.05 eV per atom and volumes by 1.5% on average. Its competing phases and elements may have used any of our builds. Put on one zero, their energies agreed within 0.13 meV per atom in nine of ten, but about one magnetic run in fifty ended in another state."}, "notes": ["A learned potential took the relaxation's first steps, and DFT finished it. No distortion of lower symmetry was looked for, except any that an order of spins or orbitals brings, so the crystal may be unstable against one.", "The values with spin–orbit coupling rest on a further run, with no atom moved. All the others leave it out.", "The hull is built from a list of measured and predicted phases of these elements, in the same method. Most of those were relaxed by a learned potential and then loosely by DFT, which in a few left the potential's cell as it was.", "In our tests the cohesive energies of 22 transition metals missed by 0.4 eV per atom on average, and a compound carries its elements' errors in proportion.", "The states at the Fermi level are averaged over about 0.1 eV.", "A label such as Mg1 counts that element's sites, in the structure's order.", "The formation energy is relative to hcp Mg, fcc Pt and diamond Ge.", "Our list of phases has no other structure of this formula, so none was compared."], "structure": {"cell": {"a": 4.508, "c": 11.51}, "sites": [["Mg", "1a", 0, 0, 0], ["Mg", "1a", 0, 0, 0.2449], ["Mg", "1a", 0, 0, 0.5336], ["Mg", "1b", "1/3", "2/3", 0.36], ["Mg", "1b", "1/3", "2/3", 0.8661], ["Mg", "1c", "2/3", "1/3", 0.1289], ["Mg", "1c", "2/3", "1/3", 0.6942], ["Pt", "1b", "1/3", "2/3", 0.1156], ["Ge", "1a", 0, 0, 0.768], ["Ge", "1c", "2/3", "1/3", 0.4461]], "relaxed_in": "r²SCAN", "before_relaxation": {"source": "a calculated one from the Alexandria database", "space_group": "P3m1", "cell": {"a": 4.544, "c": 11.579}, "sites": [["Mg", "1a", 0, 0, 0], ["Mg", "1a", 0, 0, 0.2428], ["Mg", "1a", 0, 0, 0.5322], ["Mg", "1b", "1/3", "2/3", 0.3587], ["Mg", "1b", "1/3", "2/3", 0.867], ["Mg", "1c", "2/3", "1/3", 0.1262], ["Mg", "1c", "2/3", "1/3", 0.6938], ["Pt", "1b", "1/3", "2/3", 0.1153], ["Ge", "1a", 0, 0, 0.7675], ["Ge", "1c", "2/3", "1/3", 0.4447]]}}, "values": {"formation_energy_eV_per_atom": -0.39, "energy_above_hull_meV_per_atom": 68, "cohesive_energy_eV_per_atom": 2.93, "band_gap_eV": 0.0, "states_at_fermi_level_per_eV_per_atom": 0.21, "unenhanced_sommerfeld_coefficient_mJ_per_K2_per_mol_of_atoms": 0.5, "density_g_per_cm3": 4.18, "volume_Å3_per_atom": 20.26, "magnetic_order": "none", "formation_energy_with_spin_orbit_eV_per_atom": -0.386, "band_gap_with_spin_orbit_eV": 0.0, "states_at_fermi_level_with_spin_orbit_per_eV_per_atom": 0.21, "dimensions_of_bonding": 3, "is_polar": true, "nearest_neighbours_Å": {"Mg–Pt": 2.61, "Mg–Ge": 2.67, "Mg–Mg": 2.82}, "neighbours": {"Mg1": "1 Ge at 2.67 Å, 7 Mg (1 at 2.82, 3 at 3.00 and 3 at 3.02 Å) and 3 Pt at 2.92 Å", "Mg2": "8 Mg (7 at 2.82 to 2.93 and 1 at 3.32 Å), 3 Pt at 3.00 Å and 3 Ge at 3.48 Å", "Mg3": "4 Ge (1 at 2.70 and 3 at 2.79 Å) and 7 Mg (3 at 3.19, 3 at 3.28 and 1 at 3.32 Å)", "Mg4": "3 Ge at 2.78 Å, 1 Pt at 2.81 Å and 6 Mg (3 at 2.92 and 3 at 3.28 Å)", "Mg5": "3 Ge at 2.84 Å, 1 Pt at 2.87 Å and 6 Mg (3 at 3.02 and 3 at 3.27 Å)", "Mg6": "3 Pt at 2.61 Å and 6 Mg (3 at 2.93 and 3 at 3.00 Å)", "Mg7": "4 Ge (3 at 2.74 and 1 at 2.86 Å) and 6 Mg (3 at 3.19 and 3 at 3.27 Å)", "Pt": "11 Mg at 2.61 to 3.00 Å", "Ge1": "8 Mg at 2.67 to 2.84 Å [cube]", "Ge2": "10 Mg (7 at 2.78 to 2.86 and 3 at 3.48 Å) [1 more Mg at 3.65 Å]"}, "lowest_mixture_of_other_formulas": [{"formula": "Mg2Ge", "space_group": "Fm-3m", "share_of_atoms": 0.6, "formation_energy_eV_per_atom": -0.351, "structure_is_from": "the Materials Project"}, {"formula": "Mg3Pt", "space_group": "P6_3cm", "share_of_atoms": 0.4, "formation_energy_eV_per_atom": -0.62, "structure_is_from": "the Materials Project"}], "energy_above_that_mixture_meV_per_atom": 68}, "notes_on_the_results": {"notes": ["No moments survive from a start with parallel spins."]}, "run_times": {"relaxation_and_ground_state": ["The learned potential PET-MAD, first guess at the structure, which DFT may not use (10 atoms): 10 s on 4 vCPUs (AMD EPYC).", "r²SCAN single point, 4 runs (10 atoms): from 10 s (192 k-points, light settings) to 24 s (605 k-points) on 4 vCPUs (AMD EPYC), summing to 68 s.", "r²SCAN relaxation (10 atoms, 243 k-points, 5 steps): 10 s on 16 vCPUs (AMD EPYC).", "r²SCAN single point with band energies (10 atoms, 243 k-points, bands at 139 k-points): 15 s on 16 vCPUs (AMD EPYC).", "r²SCAN single point with density of states (10 atoms, 144 k-points, 1,152-point k-mesh for the density of states): 11 s on 16 vCPUs (AMD EPYC).", "r²SCAN+SOC single point with density of states (10 atoms, 144 k-points, 1,152-point k-mesh for the density of states): 25 s on 16 vCPUs (AMD EPYC).", "Together these used 21 vCPU-minutes."]}}